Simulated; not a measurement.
{"material": "amorphous SiO₂/largely crystalline HfO₂ with an oxide layer of 75% Sr and 25% Ge", "family": "dipole layers between amorphous silica and largely crystalline hafnia", "design": {"dopant": "Ge", "codopant": "Sr", "share": 75}, "added_cations_1e14_per_cm2": {"Ge": 1.81, "Sr": 5.44}, "method": "Learned potentials made this structure. NEP89 quenched the two films, and PET-MAD relaxed them, and then, with every mass set to 25 u, melted the middle of the stack at 5000 K, held it at 3200 K for 4.5 ps, cooled it to 1400 K in 9 ps and then to 100 K, and relaxed it. r²SCAN at 500 eV (PAW, Γ point, dipole correction) then relaxed it for up to 12 steps, towards 0.12 eV/Å. Atoms tagged 0 stayed where the potentials put them, and those tagged 2 moved as one body. The undoped stacks' and crystalline oxides' values were calculated beforehand in the DFT code, with the same PAW files. A threshold shift is the vacuum step of a blank, which is the same stack with a layer of HfO₂, less this stack's.", "check_against_measurements": "This method missed its check: for six elements, differences between mean shifts were 0.32 V off, where 0.25 was allowed and predicting no change gives 0.44. That supports a large change's direction, and not its size. The other quantities are unchecked. No measured shift was compared for Ge. Measured with Sr alone, in other stacks: the most negative of five caps of unknown dose (Kirsch et al., Applied Physics Letters, 2008), whose shifts were 0.25 to 0.6 V in size (Sivasubramani et al., VLSI Symposium 2007).", "limits": "There is no silicon channel, gate metal or fixed charge, and the layer was put at the interface by hand. The potentials have no explicit long-range electrostatics. PET-MAD's energies favour large dipoles more than r²SCAN's do, so it probably exaggerates differences between layers. The slab's free faces can set its gap. The melt's height is fixed by an assumed volume for each oxide, which the added thickness mostly repeats.", "note": "This is one small glass. Its step scatters from glass to glass by 0.6 to 1.2 V, depending on the layer, so only the mean of many is a prediction. A state's shares are as the DFT code divides it among the atoms, and another division would give other shares.", "zero_of_the_shifts": "The blank only adds HfO₂ to HfO₂, which should shift nothing, yet its vacuum step lies 0.26 ± 0.05 V from that of the stack with no layer, for an unknown cause. So the zero of these shifts is unsure by about that much, and those from the blank were mostly more negative than the measured ones.", "threshold_shift_of_all_cells_V": {"mean": -0.923, "standard_error": 0.083, "cells": 128, "mean_from_the_stack_with_no_layer": -0.659}, "r2SCAN": {"vacuum_step_hafnia_less_silica_eV": -0.555, "slab_gap_eV": 4.279, "highest_filled_state_shares": {"O": 0.95, "Si": 0.0, "Hf": 0.05, "Sr": 0.0, "Ge": 0.0}, "lowest_empty_state_shares": {"O": 0.63, "Si": 0.1, "Hf": 0.11, "Sr": 0.09, "Ge": 0.06}, "threshold_shift_V": -1.83, "largest_force_left_eV_per_angstrom": 3.281, "dopants": {"Ge": {"effective_coordination_number": 3.99, "oxygen_bond_angstrom": 1.761, "share_of_its_oxygens_on_Si": 0.25, "share_of_its_oxygens_on_Hf": 0.75}, "Sr": {"effective_coordination_number": 5.75, "oxygen_bond_angstrom": 2.543, "share_of_its_oxygens_on_Si": 0.73, "share_of_its_oxygens_on_Hf": 0.47}}, "Si_O_Si_bridges": 42, "oxygens_on_one_Si": 15, "O_O_bonds": 0}, "structure_from_the_learned_potentials": {"cell_angstrom": [10.5, 10.5, 29.0], "elements": "O Si Si Si O O O Si O O O Si Si O Si O Si Si Si O Si O O Si O O O Si Si O O O O O Si O O Si O O Si O O O O Si O O Si O O O O Si O Si O O O Si Si O O Si O O O O O O O O Hf O O Hf O O O O Hf O O Hf Hf O Hf O O O Hf O Hf O O O O O Hf O Hf O O O Hf O O Hf O O Hf Hf O O Hf O O O O Hf Hf O O O O Hf O Hf O O Hf O O O Hf O O O Hf O Hf O O Hf Sr O O Ge O O O Sr Ge O O O O Sr Sr Sr O Sr", "tags": "111000111110010001101110010110011100010110000011001010110000011100100001212122111212211222111112212121112212111121222211221111222212112222221121111111111111111111", "positions_angstrom": [[3.987, 4.046, 12.57], [4.491, 4.661, 11.117], [6.709, 6.972, 9.1], [1.159, 3.825, 5.947], [6.919, 7.622, 5.963], [6.469, 1.469, 6.184], [10.303, 4.193, 9.877], [7.603, 4.371, 10.629], [0.024, 8.477, 13.044], [8.667, 9.601, 14.428], [4.492, 0.552, 10.802], [8.874, 3.632, 6.272], [10.361, 4.846, 8.448], [5.714, 9.291, 12.346], [3.841, 4.795, 5.751], [1.033, 4.197, 7.534], [7.846, 0.888, 6.861], [8.171, 1.219, 9.906], [3.428, 9.957, 10.199], [4.77, 3.497, 5.352], [4.972, 7.689, 11.619], [9.786, 0.794, 10.142], [2.716, 0.182, 15.309], [8.081, 8.376, 6.846], [1.217, 0.791, 8.184], [8.351, 4.64, 12.013], [1.856, 8.238, 7.364], [5.769, 0.35, 11.832], [0.539, 10.474, 9.389], [8.982, 2.022, 6.566], [10.392, 9.069, 8.816], [6.19, 8.564, 15.637], [3.698, 8.574, 11.002], [6.272, 7.645, 10.534], [2.26, 1.358, 7.081], [3.602, 4.779, 7.35], [3.718, 9.927, 8.574], [10.255, 9.524, 14.243], [2.317, 4.683, 5.158], [7.975, 2.816, 10.117], [2.659, 3.807, 13.476], [7.567, 8.204, 8.406], [1.594, 2.268, 5.932], [10.159, 4.002, 5.321], [4.715, 6.122, 5.429], [6.066, 3.047, 6.235], [4.255, 6.226, 11.041], [7.27, 0.417, 11.019], [0.318, 7.854, 7.84], [0.245, 6.421, 8.614], [1.812, 10.28, 10.411], [8.157, 9.908, 6.305], [0.691, 5.333, 16.326], [4.162, 3.597, 8.292], [1.184, 2.316, 15.901], [5.23, 9.071, 18.396], [7.372, 3.883, 5.71], [3.384, 2.216, 7.893], [7.768, 0.681, 8.447], [3.17, 9.232, 7.198], [5.41, 7.195, 6.439], [3.864, 3.901, 9.841], [7.511, 5.617, 9.555], [1.687, 1.26, 14.714], [5.585, 6.609, 7.954], [2.811, 0.039, 6.304], [2.998, 4.279, 15.036], [9.612, 7.793, 6.719], [8.996, 4.578, 7.595], [4.389, 8.449, 6.507], [5.712, 3.369, 7.807], [5.332, 7.001, 13.127], [4.255, 0.098, 23.413], [5.807, 1.369, 13.061], [5.727, 0.099, 22.028], [2.863, 0.089, 19.68], [2.962, 8.856, 23.785], [8.247, 7.097, 21.834], [6.84, 1.939, 19.87], [9.767, 5.282, 19.788], [0.028, 1.236, 18.502], [8.25, 3.598, 21.835], [10.013, 7.38, 18.407], [4.255, 3.599, 23.416], [6.839, 5.351, 22.319], [1.952, 8.829, 20.258], [0.713, 5.866, 18.385], [5.722, 7.1, 22.026], [0.156, 1.848, 23.836], [0.155, 8.85, 23.838], [5.988, 5.544, 18.198], [2.195, 4.001, 17.959], [8.596, 3.674, 19.682], [0.407, 0.539, 14.031], [8.406, 3.162, 14.857], [3.002, 0.1, 21.827], [5.403, 8.847, 23.841], [7.495, 6.865, 18.032], [9.507, 3.598, 23.416], [4.387, 5.51, 19.74], [1.588, 5.353, 22.314], [2.211, 7.327, 18.02], [1.911, 5.467, 20.087], [0.491, 8.881, 15.614], [1.592, 1.85, 22.313], [0.471, 7.102, 22.023], [6.04, 4.19, 11.149], [6.842, 1.849, 22.321], [7.448, 3.949, 18.019], [1.736, 1.816, 20.092], [2.268, 9.058, 16.649], [8.489, 6.988, 19.703], [5.727, 3.6, 22.029], [9.318, 1.777, 20.031], [1.591, 8.851, 22.311], [0.476, 0.1, 22.022], [0.154, 5.35, 23.838], [5.4, 5.35, 23.842], [9.907, 3.211, 18.006], [3.283, 3.778, 19.642], [9.505, 7.099, 23.415], [8.253, 0.093, 21.835], [7.161, 5.343, 20.165], [7.392, 8.702, 20.297], [1.642, 0.023, 18.03], [7.97, 0.054, 19.763], [3.0, 3.601, 21.832], [9.51, 0.096, 23.415], [8.213, 5.351, 23.789], [8.216, 1.851, 23.79], [5.078, 7.132, 15.133], [2.96, 5.355, 23.785], [4.474, 9.165, 19.874], [4.9, 3.698, 18.32], [6.84, 8.849, 22.319], [2.995, 7.108, 21.829], [0.474, 3.601, 22.023], [2.963, 1.852, 23.784], [4.252, 7.101, 23.414], [5.404, 1.849, 23.842], [3.335, 7.282, 19.735], [4.995, 7.457, 18.243], [8.213, 8.848, 23.792], [8.337, 2.651, 16.655], [8.5, 8.865, 16.781], [6.586, 9.938, 18.257], [4.208, 1.622, 19.312], [1.752, 3.944, 16.271], [3.196, 7.778, 15.355], [6.361, 1.792, 16.898], [1.399, 4.625, 12.978], [5.311, 0.218, 15.221], [5.703, 2.154, 18.488], [2.34, 2.199, 13.537], [5.65, 5.56, 16.171], [9.606, 9.96, 19.017], [4.081, 9.768, 17.454], [1.239, 6.733, 14.175], [8.104, 8.513, 12.304], [6.549, 3.739, 13.601], [9.199, 0.902, 16.996], [10.287, 3.187, 11.892]]}, "structure_after_r2SCAN": {"cell_angstrom": [10.5, 10.5, 29.0], "elements": "O Si Si Si O O O Si O O O Si Si O Si O Si Si Si O Si O O Si O O O Si Si O O O O O Si O O Si O O Si O O O O Si O O Si O O O O Si O Si O O O Si Si O O Si O O O O O O O O Hf O O Hf O O O O Hf O O Hf Hf O Hf O O O Hf O Hf O O O O O Hf O Hf O O O Hf O O Hf O O Hf Hf O O Hf O O O O Hf Hf O O O O Hf O Hf O O Hf O O O Hf O O O Hf O Hf O O Hf Sr O O Ge O O O Sr Ge O O O O Sr Sr Sr O Sr", "tags": "111000111110010001101110010110011100010110000011001010110000011100100001212122111212211222111112212121112212111121222211221111222212112222221121111111111111111111", "positions_angstrom": [[4.406, 3.612, 12.3], [4.82, 4.614, 11.049], [6.764, 6.946, 9.034], [1.159, 3.825, 5.947], [6.919, 7.622, 5.963], [6.469, 1.469, 6.184], [9.868, 4.329, 9.903], [8.157, 4.453, 10.462], [0.133, 8.009, 12.232], [8.811, 8.894, 13.812], [4.588, 0.373, 10.767], [8.874, 3.632, 6.272], [10.361, 4.846, 8.448], [5.781, 9.116, 12.288], [3.841, 4.795, 5.751], [1.033, 4.197, 7.534], [7.846, 0.888, 6.861], [8.239, 1.146, 9.923], [3.468, 9.849, 10.209], [4.77, 3.497, 5.352], [5.137, 7.686, 11.666], [9.862, 0.783, 10.128], [2.859, -0.419, 14.52], [8.081, 8.376, 6.846], [1.217, 0.791, 8.184], [8.575, 4.863, 11.981], [1.856, 8.238, 7.364], [5.929, 0.165, 11.714], [0.581, 10.442, 9.403], [8.982, 2.022, 6.566], [10.392, 9.069, 8.816], [6.247, 8.229, 15.795], [3.684, 8.42, 11.035], [6.174, 7.557, 10.392], [2.26, 1.358, 7.081], [3.602, 4.779, 7.35], [3.718, 9.927, 8.574], [10.387, 8.952, 13.508], [2.317, 4.683, 5.158], [8.087, 2.718, 10.302], [2.956, 3.29, 12.982], [7.567, 8.204, 8.406], [1.594, 2.268, 5.932], [10.159, 4.002, 5.321], [4.715, 6.122, 5.429], [6.066, 3.047, 6.235], [4.302, 6.113, 11.379], [7.339, 0.224, 10.889], [0.318, 7.854, 7.84], [0.245, 6.421, 8.614], [1.863, 10.188, 10.396], [8.157, 9.908, 6.305], [0.834, 4.617, 15.729], [4.162, 3.597, 8.292], [1.328, 1.663, 15.226], [5.6, 8.407, 17.282], [7.372, 3.883, 5.71], [3.384, 2.216, 7.893], [7.768, 0.681, 8.447], [3.17, 9.232, 7.198], [5.41, 7.195, 6.439], [3.977, 4.016, 9.807], [7.842, 5.834, 9.501], [1.82, 0.672, 13.981], [5.585, 6.609, 7.954], [2.811, 0.039, 6.304], [3.268, 3.524, 14.575], [9.612, 7.793, 6.719], [8.996, 4.578, 7.595], [4.389, 8.449, 6.507], [5.712, 3.369, 7.807], [5.848, 6.855, 13.002], [4.659, -0.528, 22.641], [5.972, 1.191, 12.918], [6.131, -0.527, 21.256], [3.3, -0.622, 18.817], [3.366, 8.229, 23.014], [8.651, 6.471, 21.062], [7.248, 1.41, 19.138], [10.09, 4.68, 19.079], [0.387, 0.629, 17.793], [8.654, 2.972, 21.063], [10.282, 6.771, 17.668], [4.659, 2.972, 22.644], [7.243, 4.725, 21.548], [2.345, 8.197, 19.485], [1.003, 5.254, 17.683], [6.126, 6.473, 21.254], [0.56, 1.222, 23.064], [0.559, 8.223, 23.067], [6.326, 4.859, 17.537], [2.488, 3.291, 17.305], [8.956, 3.05, 18.943], [0.502, -0.016, 13.334], [8.886, 2.719, 14.132], [3.405, -0.527, 21.056], [5.807, 8.221, 23.069], [7.681, 6.356, 17.35], [9.911, 2.972, 22.644], [4.757, 4.88, 18.977], [1.992, 4.727, 21.542], [2.447, 6.72, 17.245], [2.275, 4.841, 19.339], [0.702, 8.322, 14.831], [1.996, 1.224, 21.541], [0.875, 6.476, 21.251], [6.379, 4.422, 10.86], [7.246, 1.222, 21.549], [7.848, 3.411, 17.248], [2.145, 1.156, 19.299], [2.398, 8.414, 15.902], [8.797, 6.383, 18.954], [6.131, 2.973, 21.257], [9.7, 1.155, 19.316], [1.995, 8.225, 21.54], [0.88, -0.526, 21.251], [0.557, 4.724, 23.067], [5.804, 4.724, 23.07], [10.248, 2.589, 17.302], [3.652, 3.096, 18.901], [9.909, 6.473, 22.644], [8.657, -0.534, 21.064], [7.496, 4.707, 19.399], [7.8, 8.106, 19.525], [1.894, -0.642, 17.282], [8.314, -0.527, 19.032], [3.403, 2.975, 21.06], [9.914, -0.53, 22.643], [8.617, 4.725, 23.018], [8.62, 1.225, 23.019], [5.335, 6.659, 14.969], [3.363, 4.729, 23.013], [4.896, 8.353, 18.902], [5.271, 3.01, 17.584], [7.244, 8.223, 21.547], [3.399, 6.482, 21.058], [0.878, 2.975, 21.252], [3.367, 1.226, 23.013], [4.656, 6.474, 22.642], [5.807, 1.222, 23.07], [3.681, 6.646, 18.916], [5.102, 6.735, 17.183], [8.617, 8.222, 23.02], [8.712, 2.084, 15.925], [8.881, 8.346, 16.183], [6.801, 9.568, 17.675], [4.618, 0.969, 18.636], [1.919, 3.269, 15.671], [3.465, 7.213, 14.598], [6.75, 1.27, 16.139], [1.802, 4.257, 12.43], [5.371, -0.205, 14.725], [6.084, 1.45, 17.773], [2.391, 1.727, 12.841], [6.042, 4.874, 15.422], [9.922, 9.363, 18.22], [4.207, 9.279, 16.8], [2.063, 6.663, 12.508], [8.242, 7.336, 11.996], [6.777, 3.496, 13.379], [9.534, 0.335, 16.241], [10.25, 2.93, 12.175]]}, "run_times": ["melt and quench of 2 cells with the learned potential PET-MAD, 64 runs (162 atoms): 2,434 to 6,188 s each on 4 vCPUs (AMD EPYC, Intel Xeon).", "r²SCAN relaxation, 128 runs (162 atoms): 106 to 1,242 s each on 16 vCPUs (AMD EPYC, Intel Xeon).", "HSE06 single point, 4 runs (162 atoms): 413 to 866 s each on 16 vCPUs (AMD EPYC, Intel Xeon)."]}